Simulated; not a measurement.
{"series": "Ga on C in 3C-SiC", "what_changes": "the dopant's concentration, and with it the shape of its ordered array", "about": "These values are gathered from the members' own records, and the series may have further members that aren't given here. A pair of members is compared in the methods that have both. The methods disagree on it if two put it in opposite orders, each by more than any stated margin, and it's otherwise too close to tell if one is within that margin. Signs are counted likewise. A percentage is null where the mean size is within the margin. Agreement between methods doesn't show that they're right.", "quantities": [{"quantity": "free electrons for each dopant, with holes negative", "methods_and_checks": ["Plane-wave PAW calculations in VASP 6.6.1 (our patched build) of ordered supercells with the undoped lattice, on r²SCAN's structures (with rVV10 in a layered host), with no spin–orbit coupling. Our own script unfolds their bands onto the host's."], "members": [{"member": "0.926% of the C sites (4.5×10²⁰ cm⁻³)", "note": "In r²SCAN, TASK and LAK it has a moment.", "r²SCAN": 0.0, "TASK": 0.0, "LAK": 0.0}, {"member": "1.56% of the C sites (7.6×10²⁰ cm⁻³)", "note": "In r²SCAN, TASK and LAK it has a moment.", "r²SCAN": 0.0, "TASK": 0.0, "LAK": 0.0}, {"member": "3.12% of the C sites (1.5×10²¹ cm⁻³)", "note": "In HSE06, r²SCAN, TASK and LAK it has a moment. In HSE06, r²SCAN, TASK and LAK a band edge isn't well defined.", "HSE06": 0.0, "r²SCAN": 0.0, "TASK": 0.0, "LAK": 0.0}, {"member": "3.7% of the C sites (1.8×10²¹ cm⁻³)", "note": "In HSE06, r²SCAN, TASK and LAK it has a moment. In HSE06, r²SCAN, TASK and LAK a band edge isn't well defined.", "HSE06": 0.0, "r²SCAN": 0.0, "TASK": 0.0, "LAK": 0.0}, {"member": "6.25% of the C sites (3.0×10²¹ cm⁻³)", "note": "In HSE06, r²SCAN, TASK and LAK its carriers are neither clearly free nor clearly bound. In HSE06, r²SCAN, TASK and LAK a band edge isn't well defined."}], "agreement": {"margin": 0.15, "all methods": {"on_each_member's_sign": {"agree": 0, "disagree": 0, "too_close_to_tell": 4}, "on_each_pair's_order": {"agree": 0, "disagree": 0, "too_close_to_tell": 6}}, "TASK against r²SCAN": {"on_each_member's_sign": {"agree": 0, "disagree": 0, "too_close_to_tell": 4}, "on_each_pair's_order": {"agree": 0, "disagree": 0, "too_close_to_tell": 6}, "mean_difference": 0.0, "mean_absolute_difference_as_percent_of_the_mean_size": null, "mean_absolute_difference_in_changes_between_members_as_percent_of_their_mean_size": null}, "LAK against r²SCAN": {"on_each_member's_sign": {"agree": 0, "disagree": 0, "too_close_to_tell": 4}, "on_each_pair's_order": {"agree": 0, "disagree": 0, "too_close_to_tell": 6}, "mean_difference": 0.0, "mean_absolute_difference_as_percent_of_the_mean_size": null, "mean_absolute_difference_in_changes_between_members_as_percent_of_their_mean_size": null}, "HSE06 against r²SCAN": {"on_each_member's_sign": {"agree": 0, "disagree": 0, "too_close_to_tell": 2}, "on_each_pair's_order": {"agree": 0, "disagree": 0, "too_close_to_tell": 1}, "mean_difference": 0.0, "mean_absolute_difference_as_percent_of_the_mean_size": null, "mean_absolute_difference_in_changes_between_members_as_percent_of_their_mean_size": null}}}, {"quantity": "the change in the gap between the host's band edges, at the undoped lattice, in eV", "methods_and_checks": ["Plane-wave PAW calculations in VASP 6.6.1 (our patched build) of ordered supercells with the undoped lattice, on r²SCAN's structures (with rVV10 in a layered host), with no spin–orbit coupling. Our own script unfolds their bands onto the host's. None of these functionals has the carriers' dynamical screening, which narrows a real doped crystal's gap, and only the hybrid has part of their exchange. The gap's narrowing by carriers missed our check: for Si in β-Ga₂O₃ and Zn in GaAs, HSE06 gave only about 12% of that inferred from measurements, and the meta-GGAs about 5%. For 11 isovalent dopants in tetrahedral hosts and In₂O₃, HSE06's change of gap, with the lattice free, always had the measured sign, and a median error of 0.02 eV, or 18% (15 to 34% in the meta-GGAs). It missed our check on the differences between one host's dopants. The array's shape matters. For 147 dopants in two shapes of cell, scaled to one concentration, r²SCAN's change of gap differed by a median of 0.012 eV (28% of it), and for one in ten by over 0.04 eV, or more than its own size. The edges are the host's own, at Γ and at X, and each is the mean of any states that the dopant splits, at one k-point of the cell. Its own states, a split-off one or another valley may lie further into the gap."], "members": [{"member": "0.926% of the C sites (4.5×10²⁰ cm⁻³)", "note": "In r²SCAN, TASK and LAK it has a moment.", "r²SCAN": 0.083, "TASK": 0.083, "LAK": 0.074}, {"member": "1.56% of the C sites (7.6×10²⁰ cm⁻³)", "note": "In r²SCAN, TASK and LAK it has a moment.", "r²SCAN": 0.133, "TASK": 0.134, "LAK": 0.118}, {"member": "3.12% of the C sites (1.5×10²¹ cm⁻³)", "note": "In HSE06, r²SCAN, TASK and LAK it has a moment. In HSE06, r²SCAN, TASK and LAK a band edge isn't well defined."}, {"member": "3.7% of the C sites (1.8×10²¹ cm⁻³)", "note": "In HSE06, r²SCAN, TASK and LAK it has a moment. In HSE06, r²SCAN, TASK and LAK a band edge isn't well defined."}, {"member": "6.25% of the C sites (3.0×10²¹ cm⁻³)", "note": "In HSE06, r²SCAN, TASK and LAK its carriers are neither clearly free nor clearly bound. In HSE06, r²SCAN, TASK and LAK a band edge isn't well defined."}], "agreement": {"margin": 0.01, "all methods": {"on_each_member's_sign": {"agree": 2, "disagree": 0}, "on_each_pair's_order": {"agree": 1, "disagree": 0}}, "TASK against r²SCAN": {"on_each_member's_sign": {"agree": 2, "disagree": 0}, "on_each_pair's_order": {"agree": 1, "disagree": 0}, "mean_difference": 0.0005, "mean_absolute_difference_as_percent_of_the_mean_size": 0.5, "mean_absolute_difference_in_changes_between_members_as_percent_of_their_mean_size": 2.0}, "LAK against r²SCAN": {"on_each_member's_sign": {"agree": 2, "disagree": 0}, "on_each_pair's_order": {"agree": 1, "disagree": 0}, "mean_difference": -0.012, "mean_absolute_difference_as_percent_of_the_mean_size": 11.1, "mean_absolute_difference_in_changes_between_members_as_percent_of_their_mean_size": 12.0}}}, {"quantity": "the change in the gap once the lattice is free, in eV", "methods_and_checks": ["Plane-wave PAW calculations in VASP 6.6.1 (our patched build) of ordered supercells with the undoped lattice, on r²SCAN's structures (with rVV10 in a layered host), with no spin–orbit coupling. Our own script unfolds their bands onto the host's. None of these functionals has the carriers' dynamical screening, which narrows a real doped crystal's gap, and only the hybrid has part of their exchange. The gap's narrowing by carriers missed our check: for Si in β-Ga₂O₃ and Zn in GaAs, HSE06 gave only about 12% of that inferred from measurements, and the meta-GGAs about 5%. For 11 isovalent dopants in tetrahedral hosts and In₂O₃, HSE06's change of gap, with the lattice free, always had the measured sign, and a median error of 0.02 eV, or 18% (15 to 34% in the meta-GGAs). It missed our check on the differences between one host's dopants. The array's shape matters. For 147 dopants in two shapes of cell, scaled to one concentration, r²SCAN's change of gap differed by a median of 0.012 eV (28% of it), and for one in ten by over 0.04 eV, or more than its own size. The edges are the host's own, at Γ and at X, and each is the mean of any states that the dopant splits, at one k-point of the cell. Its own states, a split-off one or another valley may lie further into the gap. To that is added the undoped host's change of gap, in r²SCAN, under the strain that would free the doped cell."], "members": [{"member": "0.926% of the C sites (4.5×10²⁰ cm⁻³)", "note": "In r²SCAN, TASK and LAK it has a moment.", "r²SCAN": 0.088, "TASK": 0.088, "LAK": 0.079}, {"member": "1.56% of the C sites (7.6×10²⁰ cm⁻³)", "note": "In r²SCAN, TASK and LAK it has a moment.", "r²SCAN": 0.141, "TASK": 0.142, "LAK": 0.126}, {"member": "3.12% of the C sites (1.5×10²¹ cm⁻³)", "note": "In HSE06, r²SCAN, TASK and LAK it has a moment. In HSE06, r²SCAN, TASK and LAK a band edge isn't well defined."}, {"member": "3.7% of the C sites (1.8×10²¹ cm⁻³)", "note": "In HSE06, r²SCAN, TASK and LAK it has a moment. In HSE06, r²SCAN, TASK and LAK a band edge isn't well defined."}, {"member": "6.25% of the C sites (3.0×10²¹ cm⁻³)", "note": "In HSE06, r²SCAN, TASK and LAK its carriers are neither clearly free nor clearly bound. In HSE06, r²SCAN, TASK and LAK a band edge isn't well defined."}], "agreement": {"margin": 0.01, "all methods": {"on_each_member's_sign": {"agree": 2, "disagree": 0}, "on_each_pair's_order": {"agree": 1, "disagree": 0}}, "TASK against r²SCAN": {"on_each_member's_sign": {"agree": 2, "disagree": 0}, "on_each_pair's_order": {"agree": 1, "disagree": 0}, "mean_difference": 0.0005, "mean_absolute_difference_as_percent_of_the_mean_size": 0.4, "mean_absolute_difference_in_changes_between_members_as_percent_of_their_mean_size": 1.9}, "LAK against r²SCAN": {"on_each_member's_sign": {"agree": 2, "disagree": 0}, "on_each_pair's_order": {"agree": 1, "disagree": 0}, "mean_difference": -0.012, "mean_absolute_difference_as_percent_of_the_mean_size": 10.5, "mean_absolute_difference_in_changes_between_members_as_percent_of_their_mean_size": 11.3}}}, {"quantity": "the lattice's mean linear strain over the dopants' density, in Å³", "methods_and_checks": ["r²SCAN in VASP 6.6.1 (our patched build): the stress of an ordered supercell, relaxed at the undoped lattice, over the host's stiffness. Against measured lattices, for 17 dopants in Si, Ge, diamond, GaAs, GaSb and two oxides, the median error in the strain over the dopants' density was 0.25 Å³, or 9%, with every sign right, which passed our check. In those oxides, Nb's in SrTiO₃ was 1% too large, and Sn's in In₂O₃ 37% too small. It has no layered host."], "members": [{"member": "0.926% of the C sites (4.5×10²⁰ cm⁻³)", "note": "In r²SCAN, TASK and LAK it has a moment.", "r²SCAN": 5.56}, {"member": "1.56% of the C sites (7.6×10²⁰ cm⁻³)", "note": "In r²SCAN, TASK and LAK it has a moment.", "r²SCAN": 5.63}, {"member": "3.12% of the C sites (1.5×10²¹ cm⁻³)", "note": "In HSE06, r²SCAN, TASK and LAK it has a moment. In HSE06, r²SCAN, TASK and LAK a band edge isn't well defined.", "r²SCAN": 5.61}, {"member": "3.7% of the C sites (1.8×10²¹ cm⁻³)", "note": "In HSE06, r²SCAN, TASK and LAK it has a moment. In HSE06, r²SCAN, TASK and LAK a band edge isn't well defined.", "r²SCAN": 5.68}, {"member": "6.25% of the C sites (3.0×10²¹ cm⁻³)", "note": "In HSE06, r²SCAN, TASK and LAK its carriers are neither clearly free nor clearly bound. In HSE06, r²SCAN, TASK and LAK a band edge isn't well defined.", "r²SCAN": 5.6}]}]}